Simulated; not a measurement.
{"formula": "Sn2SeS", "space_group": "Pmc2_1", "property": "electronic permittivity and Born charges", "method": {"name": "HSE06 perturbation theory, with the ions held, on the structure from r²SCAN+rVV10", "program": "dft", "known_error": "In our tests of HSE06 on 19 crystals without moments, the electronic permittivity was typically 2% from the measured one, and at worst 35% too low."}, "notes": ["Those differ slightly, which adds to the error of any difference between the runs, and can by itself fail a check.", "The structure's stability wasn't tested in HSE06.", "The values leave out spin–orbit coupling."], "caution": "Some of these results are doubtful; see the notes after them.", "structure": {"cell": {"a": 4.034, "b": 4.538, "c": 11.339}, "sites": [["Sn", "2a", 0, 0.1071, 0], ["Sn", "2b", 0.5, 0.3547, 0.2362], ["Se", "2a", 0, 0.2367, 0.7602], ["S", "2b", 0.5, 0.2631, 0.4642]], "relaxed_in": "r²SCAN+rVV10", "starting_structure": "a calculated one from the Materials Project"}, "values": {"electronic_permittivity": null, "refractive_index": null, "principal_refractive_indices": null, "birefringence": null, "reflectance_below_the_gap": null, "electronic_polarisability_Å3_per_formula_unit": null, "electronic_permittivity_tensor": null, "born_charges_e": null}, "ground_state": {"method": "r²SCAN+rVV10", "program": "dft", "energy_above_hull_meV_per_atom": 5, "magnetic_order": "none"}, "notes_on_the_results": {"notes": ["The numbers that follow are only as calculated, and are too unsure to count as results. The response to a field didn't converge with the k-points of our usual mesh, and no finer one was run.", "Electronic permittivity ε∞, with the ions held: 13.34 along a, 11.48 along b and 11.76 along c, with a mean of 12.19. Well below the gap and above the vibrations, the mean gives a refractive index of 3.491, and the birefringence is 0.264. Light that passes straight through the layers has indices of 3.388 and 3.652, which differ by 0.264.", "Born charges in e, as means over directions: Sn1 +3.54 (principal values +2.60, +3.68 and +4.34), Sn2 +3.59 (principal values +3.16, +3.71 and +3.91), Se −3.67 (principal values −4.35, −3.72 and −2.94), S −3.46 (principal values −4.11, −3.86 and −2.41).", "Where the gap without exact exchange is narrow or closed, as it is here, HSE06's electronic permittivity can be far off.", "The remaining notes are on the crystal's structure and ground state.", "At its size, the gap in r²SCAN+rVV10 is typically 20 to 40% too narrow, by our tests, and can be under half the real one."]}, "run_times": {"this_property": ["HSE06 single point (8 atoms, 40 k-points): 26 s on 16 vCPUs (Intel Xeon).", "HSE06 DFPT permittivity and Born charges with their ground state (8 atoms, 40 k-points): 16 min on 16 vCPUs (Intel Xeon).", "r²SCAN DFPT permittivity and Born charges with their ground state (8 atoms, 40 k-points): 3.3 min on 4 vCPUs (Intel Xeon).", "r²SCAN DFPT permittivity and Born charges with their ground state (8 atoms, 100 k-points, 440-point k-mesh for the density and further k-points of its own for the field's response): 4.7 min on 4 vCPUs (AMD EPYC).", "Together these used 4.9 vCPU-hours."]}}